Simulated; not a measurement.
{"formula": "CuAuNb2S4", "space_group": "P-3m1", "property": "effective masses", "method": {"name": "r²SCAN without spin–orbit coupling or phonons, as the bare bands' conductivity masses, averaged over each edge's carriers at 300 K", "program": "The DFT code and BoltzTraP2 26.3.1"}, "notes": ["A carrier's mass is the harmonic mean over directions.", "The distance to the next band is the least at one k-point, among the states within 0.1 eV of the edge.", "Spin–orbit coupling on its heavy atoms can change the masses markedly.", "Spin–orbit coupling splits a degenerate valence top, and can make the holes' density-of-states mass lighter.", "Coordinates of k are in the reciprocal axes of the conventional cell.", "The remaining notes are on the crystal's structure and ground state.", "r²SCAN puts Cu's and Ag's filled d levels too high, so such a compound's gap is typically 0.6 to 1.1 eV too narrow, and can close.", "With spin–orbit coupling a gap in r²SCAN is usually too narrow, so it needn't be nearer the real one than the gap without."], "caution": "Some of these results are doubtful; see the notes after them.", "values": {"electron_mass_mₑ": 0.3, "electron_masses_by_direction_mₑ": {"in the ab plane": 0.36, "along c": 0.22}, "electron_density_of_states_mass_mₑ": 0.98, "effective_density_of_conduction_states_at_300_K_per_cm3": 2.4e+19, "conduction_bottom_at": "near k = (0.18, 0.18, 0)", "distance_to_the_next_conduction_band_eV": 1.32, "hole_mass_mₑ": 0.66, "hole_masses_by_direction_mₑ": {"in the ab plane": 0.44, "along c": 16}, "hole_density_of_states_mass_mₑ": 2.6, "effective_density_of_valence_states_at_300_K_per_cm3": 1e+20, "valence_top_at": "H", "distance_to_the_next_valence_band_eV": 0.0}, "structure": {"cell": {"a": 3.353, "c": 15.095}, "sites": [["Cu", "1a", 0, 0, 0], ["Au", "1b", 0, 0, 0.5], ["Nb", "2d", "1/3", "2/3", 0.2445], ["S", "2c", 0, 0, 0.1418], ["S", "2c", 0, 0, 0.3463]], "relaxed_in": "r²SCAN", "starting_structure": "a calculated one from the Open Quantum Materials Database"}, "ground_state": {"method": "r²SCAN", "program": "dft", "energy_above_hull_meV_per_atom": 56, "magnetic_order": "none"}, "notes_on_the_results": {"notes": ["Two bands meet at the valence top, to within 5 meV.", "The gap of these bands, 0.10 eV, is well under HSE06's with spin–orbit coupling, 0.30, so a light band's mass is probably too light."], "on_the_method": {"known_error": "These bands' gap is far from HSE06's, which our tests don't cover, and a light band's mass can then be off by a factor of two or more."}}, "run_times": {"this_property": ["r²SCAN single point with band energies, 3 runs (8 atoms, 162 k-points): from 8 s (bands at 1 k-point) to 11 s (bands at 50 k-points) on 4 vCPUs (AMD EPYC), summing to 28 s.", "r²SCAN single point with band energies, 4 runs (8 atoms, 162 k-points): from 8 s (bands at 217 k-points) to 9 s (bands at 320 k-points) on 16 vCPUs (AMD EPYC), summing to 33 s.", "BoltzTraP2, band interpolation and Boltzmann transport (8 atoms, 3 bands, 529 irreducible k-points): 35 s on 4 vCPUs (Intel Xeon).", "Together these used 13 vCPU-minutes."]}}